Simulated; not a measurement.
{"formula": "Ti11Ir4Ga9", "space_group": "Cmmm", "property": "orbital make-up of the electronic states", "method": {"name": "r²SCAN, with Löwdin's projections of the states", "program": "our DFT code", "known_error": "In our tests on 61 crystals, our DFT code and VASP agreed within 0.05 eV on a centre and 1 point on a share nine times in ten, but another choice of orbitals often changes a share by 10 to 60% of itself, and typically moves a centre by 0.1 eV, or by 0.3 for an early metal's d and 0.7 for a metal's p."}, "notes": ["Our DFT code projects the states on free atoms' orbitals, made orthogonal by Löwdin's method, and our own script averages over energy, so counts and shares are approximate.", "A shell's centre is the mean energy of the middle 80% of its filled states, over all its element's atoms, and its marks are the means around their 10% and 90% points. Its count includes its share of the bonds, so a formally empty shell has one too.", "Energies are from the Fermi level, and states are counted down to −12 eV, or −17 for Ti 3d, Ga 4s and Ga 4p. A shell may have gaps between its marks, so its centre is a mean and needn't be a level. Weight in a distant band can pull a mark far out, and the centre too.", "Densities of states are of both spins, and are converged to about 5%, except beside narrow peaks and in dips. Those at the Fermi level are averaged over about 0.1 eV, so beside a steep edge they take in its tail.", "The rest of the states lies in shells that aren't named, such as most elements' outer s, or in no orbital, as between the atoms. Most metals' empty p shells aren't projected on, so their neighbours' counts and shares take in part of that weight.", "These states are calculated without spin–orbit coupling, which would split Ir 5d.", "The remaining notes are on the crystal's structure and ground state.", "r²SCAN can give a metal moments that are too large, or that the real one lacks, and can choose the wrong order."], "caution": "The crystal's structure or ground state is in some doubt; see the notes after the results.", "values": {"filled_shells": {"Ti 3d": {"electrons_per_atom": 2.9, "centre_eV": -2.12, "lower_mark_eV": -5.2, "upper_mark_eV": -0.4}, "Ir 5d": {"electrons_per_atom": 7.9, "centre_eV": -3.78, "lower_mark_eV": -5.4, "upper_mark_eV": -2.0}, "Ga 4s": {"electrons_per_atom": 1.2, "centre_eV": -7.05, "lower_mark_eV": -9.4, "upper_mark_eV": -3.1}, "Ga 4p": {"electrons_per_atom": 2.5, "centre_eV": -3.33, "lower_mark_eV": -7.2, "upper_mark_eV": -1.0}}, "states_at_the_fermi_level_per_eV_per_atom": 0.37, "mean_states_per_eV_per_atom_in_ranges_from_the_fermi_level": {"−1.5 to 0 eV": 0.59, "−0.3 to 0 eV": 0.45, "0 to 0.3 eV": 0.5, "0 to 1.5 eV": 0.97}, "shares_at_the_fermi_level_percent": {"Ti 3d": 72, "Ga 4p": 13, "Ir 5d": 7, "Ga 4s": 1, "the rest": 6}, "states_at_the_fermi_level_per_eV_per_atom_of_its_element": {"Ti 3d": 0.59, "Ir 5d": 0.17, "Ga 4s": 0.012, "Ga 4p": 0.13}}, "structure": {"cell": {"a": 12.924, "b": 19.892, "c": 2.951}, "sites": [["Ti", "2a", 0, 0, 0], ["Ti", "4g", 0.3038, 0, 0], ["Ti", "4i", 0, 0.1618, 0], ["Ti", "4i", 0, 0.3775, 0], ["Ti", "8p", 0.2258, 0.1823, 0], ["Ir", "8q", 0.1615, 0.3967, 0.5], ["Ga", "2c", 0.5, 0, 0.5], ["Ga", "8q", 0.1016, 0.2671, 0.5], ["Ga", "8q", 0.1378, 0.0754, 0.5]], "relaxed_in": "r²SCAN", "starting_structure": "a calculated one from the Alexandria database"}, "ground_state": {"method": "r²SCAN", "program": "our DFT code", "energy_above_hull_meV_per_atom": 40, "magnetic_order": "antiferromagnetic", "kind_of_order_is_decided_in_this_method": false}, "notes_on_the_results": {"notes": ["Within 1.5 eV of the Fermi level the density of states, per eV and atom and averaged over about 0.1 eV, is highest (1.44) at +1.35 eV. Within 1.5 eV of the Fermi level it is lowest (0.37) at +0.05 eV.", "The remaining notes are on the crystal's structure and ground state.", "The crystal's relaxation moved far from the starting structure.", "The magnetic order is undecided, since the lowest states are too close to rank with confidence."]}, "run_times": {"this_property": ["Our DFT code, r²SCAN single point with density of states (48 atoms, 96 k-points, 396-point k-mesh for the density of states, spin-polarised): 25 min on 16 vCPUs (Intel Xeon)."]}}